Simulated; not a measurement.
{"formula": "ScCu8", "space_group": "I4/mmm", "property": "plasma frequency and Fermi velocity", "method": {"name": "r²SCAN", "program": "The DFT code and BoltzTraP2 26.3.1", "known_error": "In our tests on 28 metals, its plasma frequencies missed the measured ones by 13% in the median and were mostly too high, most of all in the magnets Fe and FeSn, at 1.7 and 2.6 times the measured."}, "notes": ["BoltzTraP2 interpolated the bands from 1170 irreducible k-points. The sums over the Fermi surface are at 300 K, without spin–orbit coupling. The plasma frequency is Drude's, unscreened. All electrons are taken to have one mean free path λ, which isn't calculated. Correlations that make electrons heavier are left out."], "values": {"plasma_frequency_eV": 5.14, "rms_fermi_velocity_1e5_m_per_s": 5.97, "resistivity_times_mean_free_path_1e-16_ohm_m2": 11.7, "lowest_plasma_frequency_eV": 4.67, "highest_plasma_frequency_eV": 5.98, "resistivity_times_mean_free_path_along_best_axis_1e-16_ohm_m2": 9.09, "resistivity_times_mean_free_path_along_worst_axis_1e-16_ohm_m2": 13.7}, "structure": {"cell": {"a": 7.737, "c": 3.772}, "sites": [["Sc", "2a", 0, 0, 0], ["Cu", "8h", 0.3257, 0.3257, 0], ["Cu", "8i", 0.3405, 0, 0]], "relaxed_in": "r²SCAN", "starting_structure": "a calculated one from the Alexandria database"}, "ground_state": {"method": "r²SCAN", "program": "dft", "energy_above_hull_meV_per_atom": 90, "magnetic_order": "none"}, "notes_on_the_results": {"notes": ["The plasma frequency is 4.67 eV in the ab plane and 5.98 along c, with a root mean square of 5.14. On their own k-mesh, these sums have 0.36 states per eV and atom at the Fermi level.", "The resistivity times λ is 13.7 × 10⁻¹⁶ Ω m² in the ab plane and 9.09 along c, with a harmonic mean of 11.7."]}, "run_times": {"this_property": ["r²SCAN single point with band energies (9 atoms, 375 k-points, bands at 78 k-points): 17 s on 4 vCPUs (Intel Xeon).", "r²SCAN single point with band energies, 7 runs (9 atoms, 375 k-points): from 10 s (bands at 457 k-points) to 17 s (bands at 320 k-points) on 16 vCPUs, summing to 97 s.", "BoltzTraP2, band interpolation and Boltzmann transport, 4 runs (9 atoms, 6 bands): from 10 s (78 irreducible k-points) to 20 s (1,170 irreducible k-points) on 4 vCPUs (AMD EPYC), summing to 53 s.", "Together these used 31 vCPU-minutes."]}}